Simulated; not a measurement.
{"formula": "Pb3GeO5", "space_group": "P2_1", "property": "refractive index and optical absorption", "method": {"name": "r²SCAN by independent particles, moved to HSE06's gap, without excitons, local fields, phonons or spin–orbit coupling", "program": "dft", "known_error": "In our tests on 54 crystals with direct gaps over 1.2 eV, it missed the refractive index measured below the gap by 3% on average, while Abbe numbers were about a quarter too high, and absorption near the edge was often only half the measured."}, "notes": ["If p, d or f levels of Pb form a band edge, spin–orbit coupling mixes them, which can brighten a weak or forbidden transition, though not one that parity forbids, and can shrink the spread between polarisations.", "The onsets share the error of HSE06's gap. In our tests on 56 compounds of Tl, Pb or Bi, HSE06 without spin–orbit coupling missed the measured gap by 0.5 eV on average, and was usually too wide.", "Coordinates of k are in the reciprocal axes of the conventional cell.", "The remaining notes are on the crystal's structure and ground state.", "The gap in r²SCAN is typically 20 to 30% too narrow, by our tests.", "With spin–orbit coupling a gap in r²SCAN is usually too narrow, so it needn't be nearer the real one than the gap without."], "caution": "Some of these results are doubtful; see the notes after them.", "structure": {"cell": {"a": 5.314, "b": 10.552, "c": 5.543, "beta": 93.17}, "sites": [["Pb", "2a", 0.0058, 0, 0.019], ["Pb", "2a", 0.0146, 0.7332, 0.4953], ["Pb", "2a", 0.476, 0.2487, 0.0526], ["Ge", "2a", 0.4758, 0.0082, 0.5536], ["O", "2a", 0.1248, 0.6936, 0.8933], ["O", "2a", 0.2, 0.5434, 0.4029], ["O", "2a", 0.3332, 0.0691, 0.8109], ["O", "2a", 0.3296, 0.0904, 0.3058], ["O", "2a", 0.4265, 0.8446, 0.5323]], "relaxed_in": "r²SCAN", "starting_structure": "a measured one from the Crystallography Open Database"}, "values": {"refractive_index_at_long_wavelengths": 2.21, "electronic_permittivity": 4.89, "refractive_index_at_589_nm": 2.31, "refractive_index_at_589_nm_by_polarisation": {"at 27° from c": 2.26, "along b": 2.33, "at 30° from a": 2.34}, "birefringence_at_long_wavelengths": 0.069, "birefringence_at_589_nm": 0.083, "abbe_number": 17, "onset_of_direct_absorption_at_1_per_μm_eV": 3.56, "onset_above_band_gap_eV": 0.26, "onset_of_direct_absorption_at_10_per_μm_eV": 4.01, "direct_absorption_at_589_nm_per_μm": 0, "efficiency_of_an_ideal_solar_cell_0.5_μm_thick_by_direct_absorption_percent": 1.0}, "ground_state": {"method": "r²SCAN", "program": "dft", "energy_above_hull_meV_per_atom": 0, "magnetic_order": "none"}, "notes_on_the_results": {"notes": ["Every transition is moved up by 0.56 eV, which makes the least direct gap 3.40 eV, as in HSE06. The band gap in HSE06 is 3.31 eV, and without phonons nothing is absorbed between the two.", "The transition across r²SCAN's least direct gap, at the zone-boundary point k = (0.5, 0, −0.5), is forbidden or nearly so: its Kane energy 2|p|²/m is under 0.01 eV. The first transition at that point whose mean Kane energy is 1 eV or more lies 0.34 eV higher.", "Some polarisation reaches 1 per μm at 3.49 eV, and at 3.78 eV all of them do, a spread of 0.29 eV. The first polarisation lies at 43° from a and the last at 29° from c, 79° apart.", "Up to 10 eV, the mean ε₂, smoothed, has a peak of 6.5 at 5.7 eV.", "Spin–orbit coupling, which is left out, narrows the least direct gap by 0.15 eV, and may move the onsets by as much.", "The remaining notes are on the crystal's structure and ground state.", "Learned potentials relaxed some other structures of this formula and put them higher, and DFT didn't calculate them, so one may still be lower."]}, "run_times": {"this_property": ["HSE06 single point with band energies (18 atoms, 45 k-points, bands at 7 k-points): 63 s on 16 vCPUs (AMD EPYC).", "r²SCAN single point with independent-particle optics, 2 runs (18 atoms, 60 k-points): 49 s (1 k-point for the optics, 31 empty bands) and 11 min (63 empty bands) on 4 vCPUs (AMD EPYC).", "Together these used 62 vCPU-minutes."]}}